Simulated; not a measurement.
{"series": "Ions by the loss of CF3 from Si(CF3)Fₙ, in the gas", "what_changes": "the number of F ligands, n", "about": "These values are gathered from the members' own records, and the series may have further members that aren't given here. A pair of members is compared in the methods that have both. The methods disagree on it if two put it in opposite orders, each by more than any stated margin, and it's otherwise too close to tell if one is within that margin. Signs are counted likewise. A percentage is null where the mean size is within the margin. Agreement between methods doesn't show that they're right.", "quantities": [{"quantity": "the threshold at 0 K of dissociative attachment, with the electron on what is lost, in eV", "methods_and_checks": ["A threshold is the least energy that an electron has to bring for the parts at rest, with no barrier or resonance calculated, and a negative one means that the step gives out energy. Single points in PySCF, in a triple-zeta basis with diffuse functions (quadruple zeta for CCSD(T)), on ωB97X-D3(BJ) structures, with a shared spin–orbit shift and, unless the value is vertical, zero-point energy. A member may never have been made. Each ion has the lowest form that any start reached. Other isomers weren't searched for, and may lie lower. Thresholds of attachment aren't checked against measurements."], "members": [{"member": "e⁻ + Si(CF3) → Si + CF3⁻", "ωB97M-V": 1.1, "PBE0-D3(BJ)": 1.22, "r²SCAN-D4": 1.15, "B2GP-PLYP-D3(BJ)": 1.1, "CCSD(T)": 1.06}, {"member": "e⁻ + Si(CF3)F → SiF + CF3⁻", "ωB97M-V": 1.29, "PBE0-D3(BJ)": 1.32, "r²SCAN-D4": 1.26, "B2GP-PLYP-D3(BJ)": 1.26, "CCSD(T)": 1.27}, {"member": "e⁻ + Si(CF3)F2 → SiF2 + CF3⁻", "ωB97M-V": -0.54, "PBE0-D3(BJ)": -0.02, "r²SCAN-D4": 0.06, "B2GP-PLYP-D3(BJ)": -0.25, "CCSD(T)": -0.37}], "agreement": {"margin": 0.05, "all methods": {"on_each_member's_sign": {"agree": 2, "disagree": 1}, "on_each_pair's_order": {"agree": 3, "disagree": 0}}, "PBE0-D3(BJ) against ωB97M-V": {"on_each_member's_sign": {"agree": 2, "disagree": 0, "too_close_to_tell": 1}, "on_each_pair's_order": {"agree": 3, "disagree": 0}, "mean_difference": 0.223, "mean_absolute_difference_as_percent_of_the_mean_size": 22.9, "mean_absolute_difference_in_changes_between_members_as_percent_of_their_mean_size": 26.8}, "r²SCAN-D4 against ωB97M-V": {"on_each_member's_sign": {"agree": 2, "disagree": 1}, "on_each_pair's_order": {"agree": 3, "disagree": 0}, "mean_difference": 0.207, "mean_absolute_difference_as_percent_of_the_mean_size": 23.2, "mean_absolute_difference_in_changes_between_members_as_percent_of_their_mean_size": 34.4}, "B2GP-PLYP-D3(BJ) against ωB97M-V": {"on_each_member's_sign": {"agree": 3, "disagree": 0}, "on_each_pair's_order": {"agree": 3, "disagree": 0}, "mean_difference": 0.0867, "mean_absolute_difference_as_percent_of_the_mean_size": 10.9, "mean_absolute_difference_in_changes_between_members_as_percent_of_their_mean_size": 17.5}, "CCSD(T) against ωB97M-V": {"on_each_member's_sign": {"agree": 3, "disagree": 0}, "on_each_pair's_order": {"agree": 3, "disagree": 0}, "mean_difference": 0.0367, "mean_absolute_difference_as_percent_of_the_mean_size": 7.8, "mean_absolute_difference_in_changes_between_members_as_percent_of_their_mean_size": 11.5}}}, {"quantity": "the threshold at 0 K of dissociative ionisation, in eV", "methods_and_checks": ["A threshold is the least energy that an electron has to bring for the parts at rest, with no barrier or resonance calculated, and a negative one means that the step gives out energy. Single points in PySCF, in a triple-zeta basis with diffuse functions (quadruple zeta for CCSD(T)), on ωB97X-D3(BJ) structures, with a shared spin–orbit shift and, unless the value is vertical, zero-point energy. A member may never have been made. Each ion has the lowest form that any start reached. Other isomers weren't searched for, and may lie lower. The check that follows covers only the members that are marked as within it. On 16 measured thresholds of dissociative ionisation (of halomethanes, three hydrides and three carbonyls), ωB97M-V is off by a mean of 0.25 eV (2.1%), which passes the limit of 3% that was set beforehand, as do its trends."], "members": [{"member": "e⁻ + Si(CF3) → Si⁺ + CF3 + 2 e⁻", "ωB97M-V": 10.83, "PBE0-D3(BJ)": 10.91, "r²SCAN-D4": 10.95, "B2GP-PLYP-D3(BJ)": 10.75, "CCSD(T)": 10.94}, {"member": "e⁻ + Si(CF3)F → SiF⁺ + CF3 + 2 e⁻", "ωB97M-V": 10.29, "PBE0-D3(BJ)": 10.34, "r²SCAN-D4": 10.33, "B2GP-PLYP-D3(BJ)": 10.25, "CCSD(T)": 10.39}, {"member": "e⁻ + Si(CF3)F2 → SiF2⁺ + CF3 + 2 e⁻", "ωB97M-V": 12.09, "PBE0-D3(BJ)": 12.09, "r²SCAN-D4": 12.01, "B2GP-PLYP-D3(BJ)": 12.04, "CCSD(T)": 12.16}], "agreement": {"margin": 0.05, "all methods": {"on_each_member's_sign": {"agree": 3, "disagree": 0}, "on_each_pair's_order": {"agree": 3, "disagree": 0}}, "PBE0-D3(BJ) against ωB97M-V": {"on_each_member's_sign": {"agree": 3, "disagree": 0}, "on_each_pair's_order": {"agree": 3, "disagree": 0}, "mean_difference": 0.0433, "mean_absolute_difference_as_percent_of_the_mean_size": 0.4, "mean_absolute_difference_in_changes_between_members_as_percent_of_their_mean_size": 4.4}, "r²SCAN-D4 against ωB97M-V": {"on_each_member's_sign": {"agree": 3, "disagree": 0}, "on_each_pair's_order": {"agree": 3, "disagree": 0}, "mean_difference": 0.0267, "mean_absolute_difference_as_percent_of_the_mean_size": 0.7, "mean_absolute_difference_in_changes_between_members_as_percent_of_their_mean_size": 11.1}, "B2GP-PLYP-D3(BJ) against ωB97M-V": {"on_each_member's_sign": {"agree": 3, "disagree": 0}, "on_each_pair's_order": {"agree": 3, "disagree": 0}, "mean_difference": -0.0567, "mean_absolute_difference_as_percent_of_the_mean_size": 0.5, "mean_absolute_difference_in_changes_between_members_as_percent_of_their_mean_size": 2.2}, "CCSD(T) against ωB97M-V": {"on_each_member's_sign": {"agree": 3, "disagree": 0}, "on_each_pair's_order": {"agree": 3, "disagree": 0}, "mean_difference": 0.0933, "mean_absolute_difference_as_percent_of_the_mean_size": 0.8, "mean_absolute_difference_in_changes_between_members_as_percent_of_their_mean_size": 2.2}}}, {"quantity": "the threshold at 0 K of dissociative attachment, with the electron on what remains, in eV", "methods_and_checks": ["A threshold is the least energy that an electron has to bring for the parts at rest, with no barrier or resonance calculated, and a negative one means that the step gives out energy. Single points in PySCF, in a triple-zeta basis with diffuse functions (quadruple zeta for CCSD(T)), on ωB97X-D3(BJ) structures, with a shared spin–orbit shift and, unless the value is vertical, zero-point energy. A member may never have been made. Each ion has the lowest form that any start reached. Other isomers weren't searched for, and may lie lower. Thresholds of attachment aren't checked against measurements."], "members": [{"member": "e⁻ + Si(CF3) → Si⁻ + CF3", "ωB97M-V": 1.65, "PBE0-D3(BJ)": 1.28, "r²SCAN-D4": 1.13, "B2GP-PLYP-D3(BJ)": 1.5, "CCSD(T)": 1.42}, {"member": "e⁻ + Si(CF3)F → SiF⁻ + CF3", "ωB97M-V": 2.38, "PBE0-D3(BJ)": 1.87, "r²SCAN-D4": 1.74, "B2GP-PLYP-D3(BJ)": 2.15, "CCSD(T)": 2.2}, {"member": "e⁻ + Si(CF3)F2 → SiF2⁻ + CF3", "ωB97M-V": 1.09, "PBE0-D3(BJ)": 1.02, "r²SCAN-D4": 1.07, "B2GP-PLYP-D3(BJ)": 1.13, "CCSD(T)": 1.15}], "agreement": {"margin": 0.05, "all methods": {"on_each_member's_sign": {"agree": 3, "disagree": 0}, "on_each_pair's_order": {"agree": 3, "disagree": 0}}, "PBE0-D3(BJ) against ωB97M-V": {"on_each_member's_sign": {"agree": 3, "disagree": 0}, "on_each_pair's_order": {"agree": 3, "disagree": 0}, "mean_difference": -0.317, "mean_absolute_difference_as_percent_of_the_mean_size": 18.6, "mean_absolute_difference_in_changes_between_members_as_percent_of_their_mean_size": 34.1}, "r²SCAN-D4 against ωB97M-V": {"on_each_member's_sign": {"agree": 3, "disagree": 0}, "on_each_pair's_order": {"agree": 3, "disagree": 0}, "mean_difference": -0.393, "mean_absolute_difference_as_percent_of_the_mean_size": 23.0, "mean_absolute_difference_in_changes_between_members_as_percent_of_their_mean_size": 48.1}, "B2GP-PLYP-D3(BJ) against ωB97M-V": {"on_each_member's_sign": {"agree": 3, "disagree": 0}, "on_each_pair's_order": {"agree": 3, "disagree": 0}, "mean_difference": -0.113, "mean_absolute_difference_as_percent_of_the_mean_size": 8.2, "mean_absolute_difference_in_changes_between_members_as_percent_of_their_mean_size": 20.9}, "CCSD(T) against ωB97M-V": {"on_each_member's_sign": {"agree": 3, "disagree": 0}, "on_each_pair's_order": {"agree": 3, "disagree": 0}, "mean_difference": -0.117, "mean_absolute_difference_as_percent_of_the_mean_size": 9.2, "mean_absolute_difference_in_changes_between_members_as_percent_of_their_mean_size": 22.5}}}]}